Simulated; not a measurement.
{"formula": "Sr2NiBr6", "space_group": "P2_1/c", "property": "altermagnetism and spin splitting", "method": {"name": "r²SCAN+U+rVV10 (U = 2.4 eV on Ni)", "program": "dft", "known_error": "Its classing of a given order agreed with a second analysis for all 137 antiferromagnets in our tests, and r²SCAN overstated the largest splitting by 40% in the one metal that we set against photoemission (Yang et al., arXiv:2405.12575)."}, "notes": ["These values belong to the calculated collinear order, which may well not be the real one, and another order would have others.", "The remaining notes are on the crystal's structure and ground state.", "In our tests on five chlorides and bromides, the gap in r²SCAN with a U was up to 1.5 eV too narrow.", "r²SCAN+U+rVV10 can choose the wrong magnetic order, or give one to a crystal that really has none."], "caution": "Some of these results are doubtful; see the notes after them.", "structure": {"cell": {"a": 6.784, "b": 7.745, "c": 11.775, "beta": 124.3}, "sites": [["Sr", "4e", 0.2848, 0.1075, 0.7459], ["Ni", "2a", 0, 0, 0], ["Br", "4e", 0.1411, 0.0211, 0.2492], ["Br", "4e", 0.2156, 0.7007, 0.0519], ["Br", "4e", 0.3695, 0.169, 0.0525]], "relaxed_in": "r²SCAN+U+rVV10 (U = 2.4 eV on Ni)", "starting_structure": "a calculated one from the Alexandria database"}, "values": {"is_altermagnet": true, "largest_spin_moment_within_a_sphere_μB": 1.64, "wave_type": "d", "mean_splitting_in_the_top_1_eV_of_filled_states_eV": 0.017, "mean_splitting_in_the_bottom_1_eV_of_empty_states_eV": 0.003, "largest_splitting_in_those_filled_states_eV": 0.089, "is_clearly_below_other_sorts_of_order": false, "best_other_order_less_best_altermagnet_meV_per_magnetic_atom": 0.2}, "ground_state": {"method": "r²SCAN+U+rVV10", "program": "dft", "energy_above_hull_meV_per_atom": 5, "magnetic_order": "antiferromagnetic"}, "notes_on_the_results": {"notes": ["In the calculated order, spins are parallel out to 6.78 Å, and opposed in all of the Ni–Ni pairs at 7.05 Å and in all at 7.12 Å. The real crystal's pattern can be another.", "It is an altermagnet, of d-wave type. No translation or inversion takes one spin's atoms to the other's, but a twofold screw rotation does. So the two spins' bands are split, with a sign that changes across two surfaces through Γ. Of the orders that were searched, the best that isn't an altermagnet lies within 0.5 meV per Ni of it, which is too close to rank. That compares the best order of each sort on the structure and k-points of the search's rougher runs, and so leaves out what each gains by relaxing. An order that alternates from cell to cell is no altermagnet. For each of the 7 distinct ways to double the cell, the one that is most like this order was also run, with no atom moved from this order's own relaxed structure. The lowest of those, which alternates across the (100) planes, lies within 0.5 meV per Ni of it, which is too close to rank. The energy that is given for the best other order counts the lowest of the doubled cells too.", "The splittings leave out spin–orbit coupling, and are between each band and the same band of the other spin at its k-point. A mean splitting is over a mesh of 251 k-points that is skewed to keep off the planes where symmetry allows no splitting. The largest splitting found in the top 1 eV of the filled states is 0.089 eV, between −0.92 and −0.83 eV from the valence top, at a point near k = (0.23, 0.31, −0.25). Bands are paired in order of energy, which understates a splitting where they cross. Here k is in the reciprocal axes of the conventional cell."]}, "run_times": {"this_property": ["r²SCAN+U+rVV10 single point with band energies (18 atoms, 72 k-points, bands at 125 k-points, spin-polarised): 1.7 min on 16 vCPUs (Intel Xeon).", "r²SCAN+U+rVV10 single point, 8 runs (spin-polarised): from 19 s (18 atoms, 48 k-points) to 86 s (36 atoms, 24 k-points) on 16 vCPUs (Intel Xeon), summing to 6.3 min.", "Together these used 2.1 vCPU-hours."]}}